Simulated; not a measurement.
{"formula": "Al2Sn(BO3)2F2", "space_group": "I4_1/amd", "property": "shifts of the vibrations at Γ with pressure", "method": {"name": "harmonic modes at Γ, from force constants by perturbation theory in r²SCAN, in cells with 2% less and more volume, with the shape and atoms relaxed", "program": "The DFT code, with our own scripts for the modes and their slopes", "known_error": "In our tests on 14 insulators without moments, half of 62 measured slopes, all under 10 cm⁻¹ per GPa, were met within 0.4, and nine in ten within 1.1."}, "notes": ["A Grüneisen parameter is −d ln ν/d ln V, and a slope is that times the frequency over the bulk modulus, both at zero pressure and 0 K.", "In our tests, two codes' Grüneisen parameters differed by up to 0.15 for lines above 170 cm⁻¹, and mostly by up to 0.4 for those from 90 to 150, and none under 90 was compared. For a line near 90 cm⁻¹ that pressure softens fast, they were −5.9 and −4.4.", "Polar modes are taken at their transverse frequencies.", "The values leave out spin–orbit coupling.", "The remaining notes are on the crystal's structure and ground state.", "The gap in r²SCAN is typically 20 to 30% too narrow, by our tests."], "structure": {"origin_choice": 2, "cell": {"a": 11.868, "c": 10.301}, "sites": [["Al", "16f", 0.1229, 0, 0], ["Sn", "8e", 0, 0.25, 0.1565], ["B", "16h", 0, 0.0851, 0.7761], ["O", "16h", 0, 0.0138, 0.8801], ["O", "32i", 0.0957, 0.1276, 0.72], ["F", "16g", 0.2294, 0.4794, 0.875]], "relaxed_in": "r²SCAN", "starting_structure": "a measured one from the Crystallography Open Database"}, "values": {"highest_mode_slope_cm-1_per_GPa": 9.8, "highest_mode_gruneisen_parameter": 0.45, "least_gruneisen_parameter_of_modes_from_50_cm-1": -2.7, "modes": [{"frequency_cm-1": 68, "symmetry": "Eu", "allowed_in": "infrared", "gruneisen_parameter": -0.5, "slope_cm-1_per_GPa": -0.5, "kinetic_energy_and_motion": "Sn 80%"}, {"frequency_cm-1": 84, "symmetry": "Eg", "allowed_in": "Raman", "gruneisen_parameter": 0.1, "slope_cm-1_per_GPa": 0.1, "kinetic_energy_and_motion": "Sn 97%"}, {"frequency_cm-1": 93, "symmetry": "B1u", "allowed_in": "neither Raman nor infrared", "gruneisen_parameter": -2.7, "slope_cm-1_per_GPa": -3.7, "kinetic_energy_and_motion": "O 56%, Al 24%, F 20%"}, {"frequency_cm-1": 106, "symmetry": "Eg", "allowed_in": "Raman", "gruneisen_parameter": 0.3, "slope_cm-1_per_GPa": 0.5, "kinetic_energy_and_motion": "Sn 89%"}, {"frequency_cm-1": 111, "symmetry": "A2g", "allowed_in": "neither Raman nor infrared", "gruneisen_parameter": -1.7, "slope_cm-1_per_GPa": -2.8, "kinetic_energy_and_motion": "F 65%, O 26%"}, {"frequency_cm-1": 112, "symmetry": "A1g", "allowed_in": "Raman", "gruneisen_parameter": -0.1, "slope_cm-1_per_GPa": -0.1, "kinetic_energy_and_motion": "Sn 68%, O 25%"}, {"frequency_cm-1": 127, "symmetry": "Eu", "allowed_in": "infrared", "gruneisen_parameter": 0.1, "slope_cm-1_per_GPa": 0.2, "kinetic_energy_and_motion": "Sn 50%, O 24%"}, {"frequency_cm-1": 134, "symmetry": "B2u", "allowed_in": "neither Raman nor infrared", "gruneisen_parameter": 0.5, "slope_cm-1_per_GPa": 0.9, "kinetic_energy_and_motion": "Sn 76%, O 18%"}, {"frequency_cm-1": 142, "symmetry": "B1g", "allowed_in": "Raman", "gruneisen_parameter": 0.1, "slope_cm-1_per_GPa": 0.2, "kinetic_energy_and_motion": "Sn 81%"}, {"frequency_cm-1": 160, "symmetry": "Eu", "allowed_in": "infrared", "gruneisen_parameter": -0.8, "slope_cm-1_per_GPa": -2.0, "kinetic_energy_and_motion": "O 57%, Sn 18%, Al 16%"}, {"frequency_cm-1": 163, "symmetry": "A2u", "allowed_in": "infrared", "gruneisen_parameter": -0.2, "slope_cm-1_per_GPa": -0.4, "kinetic_energy_and_motion": "O 53%, F 26%; shifts BO₃ groups"}, {"frequency_cm-1": 175, "symmetry": "A2g", "allowed_in": "neither Raman nor infrared", "gruneisen_parameter": -0.56, "slope_cm-1_per_GPa": -1.4, "kinetic_energy_and_motion": "O 64%, Al 22%; turns BO₃ groups"}, {"frequency_cm-1": 177, "symmetry": "B2g", "allowed_in": "Raman", "gruneisen_parameter": 0.37, "slope_cm-1_per_GPa": 1.0, "kinetic_energy_and_motion": "O 56%, F 24%"}, {"frequency_cm-1": 182, "symmetry": "A2u", "allowed_in": "infrared", "gruneisen_parameter": -0.15, "slope_cm-1_per_GPa": -0.4, "kinetic_energy_and_motion": "F 46%, Sn 41%"}, {"frequency_cm-1": 186, "symmetry": "Eg", "allowed_in": "Raman", "gruneisen_parameter": -0.83, "slope_cm-1_per_GPa": -2.3, "kinetic_energy_and_motion": "O 69%, F 15%"}, {"frequency_cm-1": 199, "symmetry": "B1g", "allowed_in": "Raman", "gruneisen_parameter": 0.32, "slope_cm-1_per_GPa": 0.9, "kinetic_energy_and_motion": "O 55%; shifts BO₃ groups"}, {"frequency_cm-1": 205, "symmetry": "Eu", "allowed_in": "infrared", "gruneisen_parameter": -0.31, "slope_cm-1_per_GPa": -0.9, "kinetic_energy_and_motion": "O 52%, F 30%"}, {"frequency_cm-1": 206, "symmetry": "A1u", "allowed_in": "neither Raman nor infrared", "gruneisen_parameter": 0.4, "slope_cm-1_per_GPa": 1.2, "kinetic_energy_and_motion": "O 60%, Al 22%, F 17%"}, {"frequency_cm-1": 216, "symmetry": "Eg", "allowed_in": "Raman", "gruneisen_parameter": 0.08, "slope_cm-1_per_GPa": 0.2, "kinetic_energy_and_motion": "O 81%"}, {"frequency_cm-1": 225, "symmetry": "Eu", "allowed_in": "infrared", "gruneisen_parameter": 0.64, "slope_cm-1_per_GPa": 2.1, "kinetic_energy_and_motion": "F 45%, O 39%"}, {"frequency_cm-1": 225, "symmetry": "Eg", "allowed_in": "Raman", "gruneisen_parameter": 0.69, "slope_cm-1_per_GPa": 2.3, "kinetic_energy_and_motion": "F 73%, O 16%"}, {"frequency_cm-1": 233, "symmetry": "B2g", "allowed_in": "Raman", "gruneisen_parameter": -0.46, "slope_cm-1_per_GPa": -1.6, "kinetic_energy_and_motion": "O 67%, Al 19%; turns BO₃ groups"}, {"frequency_cm-1": 237, "symmetry": "B2u", "allowed_in": "neither Raman nor infrared", "gruneisen_parameter": -0.12, "slope_cm-1_per_GPa": -0.4, "kinetic_energy_and_motion": "O 70%; turns BO₃ groups"}, {"frequency_cm-1": 245, "symmetry": "A1u", "allowed_in": "neither Raman nor infrared", "gruneisen_parameter": -0.52, "slope_cm-1_per_GPa": -1.9, "kinetic_energy_and_motion": "F 47%, O 44%"}, {"frequency_cm-1": 250, "symmetry": "A1g", "allowed_in": "Raman", "gruneisen_parameter": 0.02, "slope_cm-1_per_GPa": 0.1, "kinetic_energy_and_motion": "O 68%, Sn 20%"}, {"frequency_cm-1": 253, "symmetry": "B1u", "allowed_in": "neither Raman nor infrared", "gruneisen_parameter": 1.03, "slope_cm-1_per_GPa": 3.8, "kinetic_energy_and_motion": "O 57%, F 30%"}, {"frequency_cm-1": 265, "symmetry": "B1g", "allowed_in": "Raman", "gruneisen_parameter": 0.97, "slope_cm-1_per_GPa": 3.8, "kinetic_energy_and_motion": "F 81%"}, {"frequency_cm-1": 265, "symmetry": "Eg", "allowed_in": "Raman", "gruneisen_parameter": 0.21, "slope_cm-1_per_GPa": 0.8, "kinetic_energy_and_motion": "F 67%, O 18%"}, {"frequency_cm-1": 270, "symmetry": "A2u", "allowed_in": "infrared", "gruneisen_parameter": 0.48, "slope_cm-1_per_GPa": 1.9, "kinetic_energy_and_motion": "O 33%, Al 27%, F 21%"}, {"frequency_cm-1": 273, "symmetry": "A2g", "allowed_in": "neither Raman nor infrared", "gruneisen_parameter": 0.95, "slope_cm-1_per_GPa": 3.8, "kinetic_energy_and_motion": "Al 46%, O 30%, F 18%"}, {"frequency_cm-1": 276, "symmetry": "B1u", "allowed_in": "neither Raman nor infrared", "gruneisen_parameter": 0.27, "slope_cm-1_per_GPa": 1.1, "kinetic_energy_and_motion": "F 57%, O 23%, Al 16%"}, {"frequency_cm-1": 279, "symmetry": "A1g", "allowed_in": "Raman", "gruneisen_parameter": 0.54, "slope_cm-1_per_GPa": 2.2, "kinetic_energy_and_motion": "F 49%, O 26%"}, {"frequency_cm-1": 282, "symmetry": "B2u", "allowed_in": "neither Raman nor infrared", "gruneisen_parameter": 0.2, "slope_cm-1_per_GPa": 0.8, "kinetic_energy_and_motion": "F 53%, O 29%"}, {"frequency_cm-1": 303, "symmetry": "B2g", "allowed_in": "Raman", "gruneisen_parameter": -0.17, "slope_cm-1_per_GPa": -0.8, "kinetic_energy_and_motion": "O 44%, Al 23%, F 22%"}, {"frequency_cm-1": 313, "symmetry": "Eu", "allowed_in": "infrared", "gruneisen_parameter": 0.14, "slope_cm-1_per_GPa": 0.6, "kinetic_energy_and_motion": "F 52%, O 22%, Al 20%"}, {"frequency_cm-1": 322, "symmetry": "Eu", "allowed_in": "infrared", "gruneisen_parameter": 0.43, "slope_cm-1_per_GPa": 2.0, "kinetic_energy_and_motion": "O 58%, F 23%"}, {"frequency_cm-1": 322, "symmetry": "B2u", "allowed_in": "neither Raman nor infrared", "gruneisen_parameter": 0.5, "slope_cm-1_per_GPa": 2.4, "kinetic_energy_and_motion": "O 62%, B 17%, F 16%; shifts BO₃ groups"}, {"frequency_cm-1": 325, "symmetry": "A1g", "allowed_in": "Raman", "gruneisen_parameter": -0.09, "slope_cm-1_per_GPa": -0.4, "kinetic_energy_and_motion": "O 63%, F 19%; shifts BO₃ groups"}, {"frequency_cm-1": 330, "symmetry": "Eg", "allowed_in": "Raman", "gruneisen_parameter": 0.68, "slope_cm-1_per_GPa": 3.3, "kinetic_energy_and_motion": "O 39%, Al 37%, F 20%"}, {"frequency_cm-1": 333, "symmetry": "A2g", "allowed_in": "neither Raman nor infrared", "gruneisen_parameter": 0.37, "slope_cm-1_per_GPa": 1.8, "kinetic_energy_and_motion": "Al 36%, F 33%, O 24%"}, {"frequency_cm-1": 338, "symmetry": "Eg", "allowed_in": "Raman", "gruneisen_parameter": 0.51, "slope_cm-1_per_GPa": 2.5, "kinetic_energy_and_motion": "O 52%, F 23%, Al 18%"}, {"frequency_cm-1": 361, "symmetry": "B1u", "allowed_in": "neither Raman nor infrared", "gruneisen_parameter": 1.04, "slope_cm-1_per_GPa": 5.5, "kinetic_energy_and_motion": "O 60%, Al 16%; shifts BO₃ groups"}, {"frequency_cm-1": 365, "symmetry": "A2u", "allowed_in": "infrared", "gruneisen_parameter": 0.21, "slope_cm-1_per_GPa": 1.1, "kinetic_energy_and_motion": "O 83%; turns BO₃ groups"}, {"frequency_cm-1": 370, "symmetry": "Eu", "allowed_in": "infrared", "gruneisen_parameter": 0.57, "slope_cm-1_per_GPa": 3.1, "kinetic_energy_and_motion": "O 70%; shifts BO₃ groups"}, {"frequency_cm-1": 378, "symmetry": "Eg", "allowed_in": "Raman", "gruneisen_parameter": 0.65, "slope_cm-1_per_GPa": 3.6, "kinetic_energy_and_motion": "O 79%"}, {"frequency_cm-1": 384, "symmetry": "B1g", "allowed_in": "Raman", "gruneisen_parameter": 0.37, "slope_cm-1_per_GPa": 2.1, "kinetic_energy_and_motion": "O 76%; turns BO₃ groups"}, {"frequency_cm-1": 396, "symmetry": "B2g", "allowed_in": "Raman", "gruneisen_parameter": 0.28, "slope_cm-1_per_GPa": 1.6, "kinetic_energy_and_motion": "O 64%, F 25%; turns BO₃ groups"}, {"frequency_cm-1": 399, "symmetry": "B1g", "allowed_in": "Raman", "gruneisen_parameter": 0.57, "slope_cm-1_per_GPa": 3.3, "kinetic_energy_and_motion": "O 46%, Al 33%"}, {"frequency_cm-1": 400, "symmetry": "Eu", "allowed_in": "infrared", "gruneisen_parameter": 0.1, "slope_cm-1_per_GPa": 0.6, "kinetic_energy_and_motion": "O 70%, Al 18%"}, {"frequency_cm-1": 407, "symmetry": "A1u", "allowed_in": "neither Raman nor infrared", "gruneisen_parameter": 0.49, "slope_cm-1_per_GPa": 2.9, "kinetic_energy_and_motion": "O 97%; turns BO₃ groups"}, {"frequency_cm-1": 407, "symmetry": "Eg", "allowed_in": "Raman", "gruneisen_parameter": 0.6, "slope_cm-1_per_GPa": 3.6, "kinetic_energy_and_motion": "O 76%"}, {"frequency_cm-1": 411, "symmetry": "B2u", "allowed_in": "neither Raman nor infrared", "gruneisen_parameter": 0.35, "slope_cm-1_per_GPa": 2.1, "kinetic_energy_and_motion": "O 65%, B 17%; shifts BO₃ groups"}, {"frequency_cm-1": 413, "symmetry": "A2u", "allowed_in": "infrared", "gruneisen_parameter": 0.38, "slope_cm-1_per_GPa": 2.3, "kinetic_energy_and_motion": "O 45%, Al 30%, F 17%"}, {"frequency_cm-1": 419, "symmetry": "A2g", "allowed_in": "neither Raman nor infrared", "gruneisen_parameter": 0.64, "slope_cm-1_per_GPa": 3.9, "kinetic_energy_and_motion": "O 82%; turns BO₃ groups"}, {"frequency_cm-1": 439, "symmetry": "B1g", "allowed_in": "Raman", "gruneisen_parameter": 0.25, "slope_cm-1_per_GPa": 1.6, "kinetic_energy_and_motion": "O 55%, Al 22%; shifts BO₃ groups"}, {"frequency_cm-1": 439, "symmetry": "A1g", "allowed_in": "Raman", "gruneisen_parameter": 0.45, "slope_cm-1_per_GPa": 2.9, "kinetic_energy_and_motion": "O 69%, B 16%; shifts BO₃ groups"}, {"frequency_cm-1": 441, "symmetry": "Eu", "allowed_in": "infrared", "gruneisen_parameter": 0.72, "slope_cm-1_per_GPa": 4.6, "kinetic_energy_and_motion": "O 66%, Al 24%"}, {"frequency_cm-1": 441, "symmetry": "Eg", "allowed_in": "Raman", "gruneisen_parameter": 0.55, "slope_cm-1_per_GPa": 3.5, "kinetic_energy_and_motion": "Al 48%, O 41%"}, {"frequency_cm-1": 455, "symmetry": "B1u", "allowed_in": "neither Raman nor infrared", "gruneisen_parameter": 0.92, "slope_cm-1_per_GPa": 6.1, "kinetic_energy_and_motion": "O 74%, Al 24%; turns BO₃ groups"}, {"frequency_cm-1": 457, "symmetry": "A1u", "allowed_in": "neither Raman nor infrared", "gruneisen_parameter": 0.54, "slope_cm-1_per_GPa": 3.6, "kinetic_energy_and_motion": "O 62%, B 21%; shifts BO₃ groups"}, {"frequency_cm-1": 463, "symmetry": "Eg", "allowed_in": "Raman", "gruneisen_parameter": 0.56, "slope_cm-1_per_GPa": 3.8, "kinetic_energy_and_motion": "O 50%, Al 32%"}, {"frequency_cm-1": 486, "symmetry": "B2u", "allowed_in": "neither Raman nor infrared", "gruneisen_parameter": 0.51, "slope_cm-1_per_GPa": 3.6, "kinetic_energy_and_motion": "Al 64%, F 18%, O 15%"}, {"frequency_cm-1": 490, "symmetry": "B2g", "allowed_in": "Raman", "gruneisen_parameter": 1.27, "slope_cm-1_per_GPa": 9.1, "kinetic_energy_and_motion": "Al 80%"}, {"frequency_cm-1": 502, "symmetry": "A2u", "allowed_in": "infrared", "gruneisen_parameter": 0.76, "slope_cm-1_per_GPa": 5.6, "kinetic_energy_and_motion": "Al 42%, F 36%"}, {"frequency_cm-1": 505, "symmetry": "Eu", "allowed_in": "infrared", "gruneisen_parameter": 1.3, "slope_cm-1_per_GPa": 9.6, "kinetic_energy_and_motion": "Al 48%, F 34%, O 17%; stretches Al–F"}, {"frequency_cm-1": 516, "symmetry": "A1u", "allowed_in": "neither Raman nor infrared", "gruneisen_parameter": 0.87, "slope_cm-1_per_GPa": 6.6, "kinetic_energy_and_motion": "Al 48%, O 22%, F 22%"}, {"frequency_cm-1": 528, "symmetry": "A2g", "allowed_in": "neither Raman nor infrared", "gruneisen_parameter": 0.88, "slope_cm-1_per_GPa": 6.8, "kinetic_energy_and_motion": "O 42%, Al 36%, F 22%; stretches Al–O"}, {"frequency_cm-1": 536, "symmetry": "B2u", "allowed_in": "neither Raman nor infrared", "gruneisen_parameter": 0.79, "slope_cm-1_per_GPa": 6.2, "kinetic_energy_and_motion": "Al 86%"}, {"frequency_cm-1": 543, "symmetry": "A2g", "allowed_in": "neither Raman nor infrared", "gruneisen_parameter": 1.85, "slope_cm-1_per_GPa": 14.7, "kinetic_energy_and_motion": "F 43%, Al 34%, O 18%; stretches Al–F and Al–O"}, {"frequency_cm-1": 543, "symmetry": "A2u", "allowed_in": "infrared", "gruneisen_parameter": 1.71, "slope_cm-1_per_GPa": 13.6, "kinetic_energy_and_motion": "Al 50%, F 35%; stretches Al–F"}, {"frequency_cm-1": 548, "symmetry": "Eu", "allowed_in": "infrared", "gruneisen_parameter": 0.82, "slope_cm-1_per_GPa": 6.6, "kinetic_energy_and_motion": "Al 56%, O 39%; stretches Al–O"}, {"frequency_cm-1": 551, "symmetry": "B2g", "allowed_in": "Raman", "gruneisen_parameter": 0.79, "slope_cm-1_per_GPa": 6.3, "kinetic_energy_and_motion": "Al 48%, O 44%; stretches Al–O"}, {"frequency_cm-1": 554, "symmetry": "Eg", "allowed_in": "Raman", "gruneisen_parameter": 1.03, "slope_cm-1_per_GPa": 8.4, "kinetic_energy_and_motion": "Al 74%, F 17%"}, {"frequency_cm-1": 564, "symmetry": "Eu", "allowed_in": "infrared", "gruneisen_parameter": 1.72, "slope_cm-1_per_GPa": 14.2, "kinetic_energy_and_motion": "F 63%, Al 23%; stretches Al–F"}, {"frequency_cm-1": 579, "symmetry": "A1g", "allowed_in": "Raman", "gruneisen_parameter": 1.16, "slope_cm-1_per_GPa": 9.9, "kinetic_energy_and_motion": "Al 81%; stretches Al–F and Al–O"}, {"frequency_cm-1": 593, "symmetry": "Eg", "allowed_in": "Raman", "gruneisen_parameter": 1.68, "slope_cm-1_per_GPa": 14.6, "kinetic_energy_and_motion": "F 61%, Al 23%; stretches Al–F"}, {"frequency_cm-1": 600, "symmetry": "B1u", "allowed_in": "neither Raman nor infrared", "gruneisen_parameter": 1.92, "slope_cm-1_per_GPa": 16.9, "kinetic_energy_and_motion": "F 77%; stretches Al–F"}, {"frequency_cm-1": 606, "symmetry": "B1g", "allowed_in": "Raman", "gruneisen_parameter": 2.11, "slope_cm-1_per_GPa": 18.7, "kinetic_energy_and_motion": "F 73%, Al 24%; stretches Al–F"}, {"frequency_cm-1": 645, "symmetry": "A2g", "allowed_in": "neither Raman nor infrared", "gruneisen_parameter": 0.38, "slope_cm-1_per_GPa": 3.6, "kinetic_energy_and_motion": "O 84%; bends BO₃ groups"}, {"frequency_cm-1": 655, "symmetry": "Eg", "allowed_in": "Raman", "gruneisen_parameter": 0.43, "slope_cm-1_per_GPa": 4.1, "kinetic_energy_and_motion": "O 82%; bends BO₃ groups"}, {"frequency_cm-1": 672, "symmetry": "B1u", "allowed_in": "neither Raman nor infrared", "gruneisen_parameter": 0.44, "slope_cm-1_per_GPa": 4.3, "kinetic_energy_and_motion": "O 88%; bends BO₃ groups"}, {"frequency_cm-1": 673, "symmetry": "Eu", "allowed_in": "infrared", "gruneisen_parameter": 0.45, "slope_cm-1_per_GPa": 4.4, "kinetic_energy_and_motion": "O 80%; bends BO₃ groups"}, {"frequency_cm-1": 683, "symmetry": "B1g", "allowed_in": "Raman", "gruneisen_parameter": -0.08, "slope_cm-1_per_GPa": -0.8, "kinetic_energy_and_motion": "B 77%, O 23%; bends BO₃ groups"}, {"frequency_cm-1": 683, "symmetry": "A1u", "allowed_in": "neither Raman nor infrared", "gruneisen_parameter": 0.7, "slope_cm-1_per_GPa": 7.0, "kinetic_energy_and_motion": "O 84%, Al 16%; bends BO₃ groups"}, {"frequency_cm-1": 684, "symmetry": "B2g", "allowed_in": "Raman", "gruneisen_parameter": 0.4, "slope_cm-1_per_GPa": 4.0, "kinetic_energy_and_motion": "O 86%; bends BO₃ groups"}, {"frequency_cm-1": 692, "symmetry": "A2u", "allowed_in": "infrared", "gruneisen_parameter": -0.12, "slope_cm-1_per_GPa": -1.2, "kinetic_energy_and_motion": "B 72%, O 25%; bends BO₃ groups"}, {"frequency_cm-1": 696, "symmetry": "Eu", "allowed_in": "infrared", "gruneisen_parameter": -0.07, "slope_cm-1_per_GPa": -0.7, "kinetic_energy_and_motion": "B 69%, O 29%; bends BO₃ groups"}, {"frequency_cm-1": 697, "symmetry": "Eg", "allowed_in": "Raman", "gruneisen_parameter": -0.06, "slope_cm-1_per_GPa": -0.6, "kinetic_energy_and_motion": "B 71%, O 29%; bends BO₃ groups"}, {"frequency_cm-1": 723, "symmetry": "A1g", "allowed_in": "Raman", "gruneisen_parameter": -0.08, "slope_cm-1_per_GPa": -0.9, "kinetic_energy_and_motion": "B 73%, O 26%; bends BO₃ groups"}, {"frequency_cm-1": 726, "symmetry": "B2u", "allowed_in": "neither Raman nor infrared", "gruneisen_parameter": -0.05, "slope_cm-1_per_GPa": -0.5, "kinetic_energy_and_motion": "B 71%, O 27%; bends BO₃ groups"}, {"frequency_cm-1": 743, "symmetry": "A2u", "allowed_in": "infrared", "gruneisen_parameter": 0.44, "slope_cm-1_per_GPa": 4.8, "kinetic_energy_and_motion": "O 85%; bends BO₃ groups"}, {"frequency_cm-1": 751, "symmetry": "Eg", "allowed_in": "Raman", "gruneisen_parameter": 0.48, "slope_cm-1_per_GPa": 5.3, "kinetic_energy_and_motion": "O 82%; bends BO₃ groups"}, {"frequency_cm-1": 754, "symmetry": "A1g", "allowed_in": "Raman", "gruneisen_parameter": 0.44, "slope_cm-1_per_GPa": 4.8, "kinetic_energy_and_motion": "O 90%; bends BO₃ groups"}, {"frequency_cm-1": 759, "symmetry": "B1g", "allowed_in": "Raman", "gruneisen_parameter": 0.4, "slope_cm-1_per_GPa": 4.5, "kinetic_energy_and_motion": "O 85%; bends BO₃ groups"}, {"frequency_cm-1": 760, "symmetry": "Eu", "allowed_in": "infrared", "gruneisen_parameter": 0.53, "slope_cm-1_per_GPa": 5.9, "kinetic_energy_and_motion": "O 74%, Al 15%; bends BO₃ groups"}, {"frequency_cm-1": 768, "symmetry": "B2u", "allowed_in": "neither Raman nor infrared", "gruneisen_parameter": 0.52, "slope_cm-1_per_GPa": 5.9, "kinetic_energy_and_motion": "O 84%; bends BO₃ groups"}, {"frequency_cm-1": 1013, "symmetry": "Eu", "allowed_in": "infrared", "gruneisen_parameter": 0.44, "slope_cm-1_per_GPa": 6.6, "kinetic_energy_and_motion": "O 98%; stretches B–O symmetrically"}, {"frequency_cm-1": 1014, "symmetry": "B1g", "allowed_in": "Raman", "gruneisen_parameter": 0.43, "slope_cm-1_per_GPa": 6.4, "kinetic_energy_and_motion": "O 99%; stretches B–O symmetrically"}, {"frequency_cm-1": 1032, "symmetry": "B2u", "allowed_in": "neither Raman nor infrared", "gruneisen_parameter": 0.41, "slope_cm-1_per_GPa": 6.2, "kinetic_energy_and_motion": "O 94%; stretches B–O symmetrically"}, {"frequency_cm-1": 1035, "symmetry": "Eg", "allowed_in": "Raman", "gruneisen_parameter": 0.45, "slope_cm-1_per_GPa": 6.8, "kinetic_energy_and_motion": "O 97%; stretches B–O symmetrically"}, {"frequency_cm-1": 1038, "symmetry": "A2u", "allowed_in": "infrared", "gruneisen_parameter": 0.46, "slope_cm-1_per_GPa": 7.1, "kinetic_energy_and_motion": "O 96%; stretches B–O symmetrically"}, {"frequency_cm-1": 1047, "symmetry": "A1g", "allowed_in": "Raman", "gruneisen_parameter": 0.46, "slope_cm-1_per_GPa": 7.0, "kinetic_energy_and_motion": "O 100%; stretches B–O symmetrically"}, {"frequency_cm-1": 1282, "symmetry": "A2g", "allowed_in": "neither Raman nor infrared", "gruneisen_parameter": 0.58, "slope_cm-1_per_GPa": 10.8, "kinetic_energy_and_motion": "B 70%, O 30%; stretches B–O antisymmetrically"}, {"frequency_cm-1": 1287, "symmetry": "B1u", "allowed_in": "neither Raman nor infrared", "gruneisen_parameter": 0.57, "slope_cm-1_per_GPa": 10.7, "kinetic_energy_and_motion": "B 69%, O 31%; stretches B–O antisymmetrically"}, {"frequency_cm-1": 1299, "symmetry": "B2g", "allowed_in": "Raman", "gruneisen_parameter": 0.54, "slope_cm-1_per_GPa": 10.2, "kinetic_energy_and_motion": "B 71%, O 29%; stretches B–O antisymmetrically"}, {"frequency_cm-1": 1304, "symmetry": "Eg", "allowed_in": "Raman", "gruneisen_parameter": 0.55, "slope_cm-1_per_GPa": 10.5, "kinetic_energy_and_motion": "B 71%, O 28%; stretches B–O antisymmetrically"}, {"frequency_cm-1": 1307, "symmetry": "Eu", "allowed_in": "infrared", "gruneisen_parameter": 0.56, "slope_cm-1_per_GPa": 10.7, "kinetic_energy_and_motion": "B 70%, O 30%; stretches B–O antisymmetrically"}, {"frequency_cm-1": 1328, "symmetry": "A1u", "allowed_in": "neither Raman nor infrared", "gruneisen_parameter": 0.52, "slope_cm-1_per_GPa": 10.2, "kinetic_energy_and_motion": "B 69%, O 31%; stretches B–O antisymmetrically"}, {"frequency_cm-1": 1354, "symmetry": "Eu", "allowed_in": "infrared", "gruneisen_parameter": 0.54, "slope_cm-1_per_GPa": 10.8, "kinetic_energy_and_motion": "B 75%, O 25%; stretches B–O antisymmetrically"}, {"frequency_cm-1": 1360, "symmetry": "A1g", "allowed_in": "Raman", "gruneisen_parameter": 0.55, "slope_cm-1_per_GPa": 10.9, "kinetic_energy_and_motion": "B 74%, O 25%; stretches B–O antisymmetrically"}, {"frequency_cm-1": 1360, "symmetry": "A2u", "allowed_in": "infrared", "gruneisen_parameter": 0.52, "slope_cm-1_per_GPa": 10.4, "kinetic_energy_and_motion": "B 78%, O 22%; stretches B–O antisymmetrically"}, {"frequency_cm-1": 1389, "symmetry": "B2u", "allowed_in": "neither Raman nor infrared", "gruneisen_parameter": 0.54, "slope_cm-1_per_GPa": 10.9, "kinetic_energy_and_motion": "B 74%, O 26%; stretches B–O antisymmetrically"}, {"frequency_cm-1": 1429, "symmetry": "Eg", "allowed_in": "Raman", "gruneisen_parameter": 0.51, "slope_cm-1_per_GPa": 10.6, "kinetic_energy_and_motion": "B 69%, O 31%; stretches B–O antisymmetrically"}, {"frequency_cm-1": 1483, "symmetry": "B1g", "allowed_in": "Raman", "gruneisen_parameter": 0.45, "slope_cm-1_per_GPa": 9.8, "kinetic_energy_and_motion": "B 70%, O 29%; stretches B–O antisymmetrically"}], "bulk_modulus_GPa": 68, "percent_change_of_axes_for_1_percent_of_volume": {"a": 0.17, "c": 0.66}}, "ground_state": {"method": "r²SCAN", "program": "dft", "energy_above_hull_meV_per_atom": 0, "magnetic_order": "none"}, "notes_on_the_results": {"notes": ["A separate calculation of its harmonic spectrum, by frozen waves, found no imaginary mode at its own wavevectors."]}, "run_times": {"this_property": ["r²SCAN relaxation in a fixed cell, 5 runs (52 atoms, 4×4×4 k-mesh): from 30 s (4 steps) to 62 s (6 steps) on 16 vCPUs (AMD EPYC), summing to 3.9 min.", "r²SCAN DFPT Γ-point phonons with their ground state, 3 runs (52 atoms, 3×3×3 k-mesh): 1.8 to 2.9 min each on 16 vCPUs (AMD EPYC), summing to 7.0 min.", "Together these used 2.9 vCPU-hours."]}}